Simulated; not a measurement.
{"formula": "Ni3Ir2", "space_group": "R-3m", "property": "magnetic ground state among collinear orders", "method": {"name": "r²SCAN", "program": "dft", "known_error": "On metals of V to Ni other than oxides and halides in our tests, it told rightly whether a magnet has a net moment or is an antiferromagnet in 82 of 96, made strong magnets' net moments 14% too large on average, and gave moments to 13 of 22 that have no magnetic order. Its competing phases and elements may have used one too. Put on one zero, their energies agreed within 0.13 meV per atom in nine of ten, but about one magnetic run in fifty ended in another state."}, "notes": ["The moments are spins alone, and a site's is that within a sphere whose radius is about 0.4 of its atom's shortest bond.", "A label such as Ni1 counts that element's sites, in the structure's order.", "The values with spin–orbit coupling rest on a further run, with no atom moved and the spins started along c. All the others leave it out.", "Moments that are too large can reverse the polarisation's sign, as they do in iron.", "In our tests r²SCAN made most magnetic metals' net moments too large, a few by over half. A weak moment can be several times too large, and even a large one may not be real."], "caution": "Some of these results are doubtful; see the notes after them.", "values": {"magnetic_order": "ferromagnetic", "kind_of_order_is_decided_in_this_method": true, "net_moment_μB_per_formula_unit": 3.59, "magnetisation_T": 0.67, "site_moments_μB": {"Ni1": 0.94, "Ni2": 0.95, "Ir": 0.47}, "spin_polarisation_at_fermi_level_percent": -36, "with_spin_orbit": {"sizes_of_spin_moments_μB": {"Ni": 0.92, "Ir": 0.43}, "net_spin_moment_μB_per_formula_unit": 3.42}, "without_it_on_the_same_k_points": {"sizes_of_spin_moments_μB": {"Ni": 0.95, "Ir": 0.52}, "net_spin_moment_μB_per_formula_unit": 3.69}, "list_of_orders": [{"order": "parallel spins", "energy_meV_per_magnetic_atom": 0}, {"order": "spins opposed in none of the Ni2–Ni2 pairs at 2.47 Å and all of the Ni1–Ni2 pairs at 4.48 Å (no moment on Ir)", "energy_meV_per_magnetic_atom": 22}, {"order": "spins opposed in all of the Ni2–Ni2 pairs at 2.47 Å and half of the Ni1–Ni2 pairs at 4.48 Å (0.7 μB on Ni and 0.3 μB on only half of the Ir)", "energy_meV_per_magnetic_atom": 43}]}, "structure": {"cell": {"a": 2.631, "c": 31.076}, "sites": [["Ni", "3a", 0, 0, 0], ["Ni", "6c", 0, 0, 0.1979], ["Ir", "6c", 0, 0, 0.4011]], "relaxed_in": "r²SCAN", "starting_structure": "a calculated one from the Alexandria database"}, "ground_state": {"method": "r²SCAN", "program": "dft", "energy_above_hull_meV_per_atom": 58}, "notes_on_the_results": {"notes": ["By their coarse meshes of k-points, the list's energies can be several meV off.", "The polarisation is averaged over about 0.1 eV, and is negative since it favours the minority spin.", "This is the lowest state found from 20 collinear starts. The list's distances and energies, per Ni, are from rougher runs with fewer k-points, on the structure relaxed from parallel spins. With the two compared states relaxed and with the full k-points, the best other state lies 15.7 meV per Ni higher. The list leaves out further states, from +44 up."]}}